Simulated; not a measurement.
{"formula": "MnFe2O4", "space_group": "Fd-3m", "property": "electric field gradients and quadrupole couplings", "method": {"name": "r²SCAN+U (U = 1.7 eV on Mn and 2.5 eV on Fe)", "program": "dft", "known_error": "In our tests on 74 crystals, none a known magnet or with a U, 83 quadrupole couplings lay typically 10% from the measured ones, but small ones can be far off, and in four salts with nearly degenerate d orbitals Fe's Mössbauer splittings were mostly 1.6 to 3 times too large."}, "notes": ["The gradients are for atoms at rest. Vzz is the tensor's principal value of largest size. A coupling is the size of eQVzz/h, for the isotope's tabulated quadrupole moment Q (Stone, IAEA, INDC(NDS)-0833, 2021).", "The gradients are those of the magnetic state, whose order, uneven filling of the orbitals or slight distortion can give a site a gradient or an asymmetry that the structure's symmetry forbids. Where it makes a site's atoms differ, the largest is given. An NQR line leaves out the hyperfine field of that order, which would split it.", "The remaining notes are on the crystal's structure and ground state.", "In our tests on oxides, the gap in r²SCAN with a U missed measured ones by 0.5 eV on average, and was about as often too wide as too narrow.", "r²SCAN+U can choose the wrong magnetic order, or give one to a crystal that really has none."], "values": {"sites": {"Mn": {"Vzz_1e21_V_per_m2": 0.0}, "Fe": {"Vzz_1e21_V_per_m2": -2.42, "asymmetry": 0.0}, "O": {"Vzz_1e21_V_per_m2": 0.83, "asymmetry": 0.0, "Vzz_axis": "along ⟨111⟩ (towards a neighbouring Mn)", "isotope": "17O", "quadrupole_coupling_size_MHz": 0.512, "highest_NQR_line_MHz": 0.154}}}, "structure": {"origin_choice": 2, "cell": {"a": 8.532}, "sites": [["Mn", "8a", 0.125, 0.125, 0.125], ["Fe", "16d", 0.5, 0.5, 0.5], ["O", "32e", 0.2613, 0.2613, 0.2613]], "relaxed_in": "r²SCAN+U (U = 1.7 eV on Mn and 2.5 eV on Fe)", "starting_structure": "a calculated one from the Materials Project"}, "ground_state": {"method": "r²SCAN+U", "program": "dft", "energy_above_hull_meV_per_atom": 0, "magnetic_order": "ferrimagnetic"}, "notes_on_the_results": {"notes": ["By Löwdin's projections, O's p orbital along the axis of Vzz holds 1.73 electrons, and the two across it 1.76 each on average. These counts move charge from anions to cations, so they compare only between sites with like neighbours, and to about 0.03 electron. So small an imbalance says little about the gradient."]}, "run_times": {"this_property": ["r²SCAN+U single point with electric field gradients (14 atoms, 6×6×6 k-mesh, spin-polarised): 10 s on 4 vCPUs (AMD EPYC).", "r²SCAN+U single point (14 atoms, 6×6×6 k-mesh, spin-polarised): 11 s on 4 vCPUs (AMD EPYC).", "Together these used 84 vCPU-seconds."]}}